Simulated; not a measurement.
{"material": "amorphous Ga₂₆Sb₂₀Te₅₄", "family": "selector and phase-change alloys", "design": {"base": "Te", "second": "Sb", "second_percent": 20, "third": "Ga", "third_percent": 26, "fourth": null, "fourth_percent": 0}, "nominal_atomic_percent": {"Ga": 26.0, "Sb": 20.0, "Te": 54.0}, "method": "One cell of this glass, which learned potentials quenched from the melt and DFT then relaxed. One cell's values scatter about the glass's. The melts were cooled under a load, which was chosen to bring six trial glasses near their measured densities. So fast a quench leaves more disorder than a real glass has, and the composition may really crystallise or unmix. VASP then calculated the cells in r²SCAN+rVV10 at one k-point, without spin. A cell counts as relaxed if no force is over 0.15 eV/Å. A learned potential proposes how the ions follow a strain or a field, and directions in which it slides are pinned. That can leave one cell's modulus a fifth too high. The moduli are Voigt's averages, an upper bound. Neighbours are counted within 0.4 Å of the sum of their covalent radii but not across four-membered rings, and their means are over the atoms. The mean bond length averages each kind of bond's median. The formation energy is from the elements' crystals and molecules, whose runs had their own cutoff and k-meshes, with no correction. The electrons' responses are plain r²SCAN's. The spectrum is of independent electrons on a finer mesh, with the empty bands raised by HSE06's shift. Tauc's line is fitted where α is 100,000 to 400,000 per cm. The index is at 1550 nm, from that spectrum alone. The index leaves out the defects' absorption, below the Tauc gap or under 0.25 eV in r²SCAN. A nearly gapless cell's index can be a fifth from the others'.", "check_against_measurements": {"summary": "Against measurements on chalcogenide films and glasses, this method's mean error, and its root-mean-square error in a change, were: density 3% low and 4% (32 cases, and 1 with no value); Young's modulus 14% low and 20% (32 cases); index 7% high and 11% (18 cases); dielectric constant κ 4% high and 24% (8 cases, and 2 with no value); Tauc gap 22% low and 29% (27 cases). Over amorphous materials of all sorts, they were 1% high and 2% for 50 bond lengths, and 1% high and 13% for 53 coordination numbers. Between like materials the Tauc gap did no better than predicting no change. There were too few cases to judge dielectric constant κ. No formation energy or thermal conductivity was compared.", "properties": {"density": {"bar": "met", "least_change_taken_as_resolved": "10%"}, "Young's modulus": {"bar": "missed, with an error in a change of 20%, against a bar of 13% and 44% for predicting no change", "least_change_taken_as_resolved": "22%"}, "refractive index": {"bar": "missed, with an error in a change of 11%, against a bar of 3.5% and 22% for predicting no change", "least_change_taken_as_resolved": "13%"}, "mean bond length": {"bar": "missed, with an error in a change of 2.7% among films, against a bar of 2% and 22% for predicting no change", "least_change_taken_as_resolved": "4%"}, "mean coordination number": {"bar": "missed, with an error in a change of 13% (15% among films), against a bar of 10% and 69% for predicting no change", "least_change_taken_as_resolved": "17%"}}, "failed": {"Tauc gap, between like materials": "an error in a change of 29%, against a bar of 9% and 24% for predicting no change"}}, "atoms_in_the_cell": {"Ga": 26, "Sb": 20, "Te": 54}, "density_g_per_cm3": 5.466, "youngs_modulus_gpa": 24.27, "mean_coordination": 3.04, "mean_bond_length_angstrom": 2.728, "formation_energy_ev_per_atom": -0.175, "static_dielectric_constant": 23.629, "refractive_index": 3.782, "tauc_gap_ev": 0.923, "bulk_modulus_gpa": 19.392, "shear_modulus_gpa": 9.397, "electronic_dielectric_constant": 12.328, "hse06_gap_between_levels_at_gamma_ev": 1.106, "failures": [], "structure_from_the_learned_potential": {"cubic_cell_side_angstrom": 14.842, "positions_angstrom": {"Ga": [[14.672, 9.159, 12.056], [5.787, 9.178, 10.372], [4.105, 7.694, 14.327], [11.879, 1.088, 2.525], [9.002, 12.346, 6.263], [13.603, 4.034, 0.844], [7.75, 9.573, 13.886], [14.68, 12.591, 1.577], [2.47, 1.749, 7.219], [9.183, 4.513, 8.627], [2.448, 13.398, 4.487], [3.545, 6.711, 3.58], [7.048, 6.009, 12.518], [9.329, 1.134, 4.522], [11.79, 10.757, 14.511], [14.337, 5.397, 12.823], [7.968, 0.687, 1.558], [5.705, 14.792, 5.018], [12.577, 12.4, 8.06], [0.065, 6.687, 5.94], [9.401, 9.191, 5.226], [3.269, 7.228, 11.023], [1.122, 12.151, 12.908], [7.168, 6.509, 1.758], [8.865, 13.453, 13.171], [2.048, 4.187, 1.165]], "Sb": [[10.839, 7.023, 13.563], [0.135, 13.664, 8.059], [2.159, 10.45, 6.676], [12.436, 1.547, 12.951], [11.999, 9.952, 5.15], [12.383, 9.718, 7.986], [2.311, 0.955, 11.16], [3.487, 0.298, 1.266], [12.025, 12.688, 10.667], [6.852, 6.322, 5.529], [8.189, 8.512, 7.536], [6.05, 0.883, 9.429], [3.424, 14.613, 8.755], [13.711, 2.665, 9.072], [5.206, 3.643, 9.413], [11.26, 5.176, 5.837], [3.511, 11.9, 9.841], [1.903, 9.491, 3.979], [9.925, 1.646, 11.441], [1.946, 1.006, 3.648]], "Te": [[1.025, 9.887, 14.212], [12.841, 7.039, 4.303], [9.348, 13.854, 10.538], [9.883, 9.022, 0.551], [3.466, 13.263, 12.354], [7.922, 0.995, 13.829], [4.549, 7.471, 8.795], [4.287, 2.182, 5.303], [13.331, 6.67, 0.124], [6.047, 8.736, 0.902], [13.121, 10.539, 1.88], [4.441, 12.751, 6.022], [11.479, 12.955, 5.711], [4.904, 1.988, 11.821], [8.048, 2.788, 3.035], [7.824, 4.115, 10.873], [5.517, 5.016, 3.245], [12.024, 9.364, 12.175], [12.302, 4.205, 11.641], [0.694, 3.333, 13.866], [9.497, 10.871, 8.488], [13.445, 5.226, 7.663], [10.315, 6.87, 8.408], [14.744, 1.299, 6.6], [11.256, 13.295, 14.179], [2.35, 11.784, 2.311], [7.516, 3.866, 6.71], [2.186, 3.501, 9.155], [9.002, 6.886, 3.744], [4.435, 5.557, 12.793], [0.584, 6.86, 10.936], [7.935, 0.014, 6.509], [4.616, 8.969, 4.254], [9.929, 14.107, 2.67], [6.902, 11.969, 13.846], [13.802, 0.084, 10.722], [0.168, 11.311, 10.56], [14.04, 14.566, 3.193], [2.342, 5.553, 5.578], [10.789, 2.264, 8.615], [4.341, 2.953, 0.869], [7.783, 11.062, 4.397], [8.024, 8.269, 11.595], [11.678, 2.227, 4.961], [8.229, 5.105, 14.684], [3.903, 9.489, 12.281], [6.253, 11.578, 9.461], [0.174, 14.068, 14.333], [0.277, 12.258, 5.576], [11.305, 2.865, 0.684], [2.228, 6.868, 1.226], [0.153, 3.983, 2.977], [5.905, 14.024, 2.463], [0.302, 8.626, 7.725]]}}, "structure_relaxed_by_dft": {"cubic_cell_side_angstrom": 15.013, "positions_angstrom": {"Ga": [[14.953, 9.337, 12.247], [5.895, 9.303, 10.64], [4.273, 7.743, 14.567], [11.964, 1.063, 2.568], [9.126, 12.517, 6.496], [13.788, 4.018, 0.828], [7.911, 9.618, 14.042], [14.804, 12.757, 1.633], [2.464, 1.772, 7.34], [9.351, 4.461, 8.681], [2.437, 13.551, 4.621], [3.675, 6.793, 3.448], [7.185, 6.047, 12.647], [9.399, 1.13, 4.549], [11.948, 10.882, 14.595], [14.572, 5.531, 13.008], [7.949, 0.697, 1.646], [5.718, 14.991, 5.157], [12.698, 12.672, 8.076], [0.054, 6.785, 5.884], [9.509, 9.27, 5.352], [3.37, 7.344, 11.275], [1.153, 12.367, 13.08], [7.261, 6.518, 1.737], [8.936, 13.622, 13.431], [2.128, 4.205, 1.107]], "Sb": [[11.035, 7.121, 13.698], [0.139, 13.764, 8.218], [2.165, 10.431, 6.648], [12.733, 1.673, 12.969], [12.092, 10.102, 5.235], [12.478, 9.901, 8.11], [2.351, 1.047, 11.36], [3.341, 0.115, 1.317], [11.464, 12.602, 10.442], [6.916, 6.509, 5.714], [8.33, 8.282, 7.573], [6.113, 0.885, 9.534], [3.464, 14.841, 8.929], [14.053, 2.632, 9.217], [5.358, 3.689, 9.391], [11.446, 5.343, 5.768], [3.603, 12.146, 10.02], [1.813, 9.532, 3.941], [10.117, 1.829, 11.673], [1.899, 0.994, 3.727]], "Te": [[1.101, 10.103, 14.417], [12.984, 7.219, 4.247], [9.199, 14.295, 10.797], [10.076, 9.127, 0.505], [3.532, 13.456, 12.534], [7.889, 0.928, 14.095], [4.678, 7.573, 9.056], [4.253, 2.209, 5.399], [13.476, 6.691, 0.129], [6.22, 8.8, 0.925], [13.205, 10.727, 1.847], [4.428, 12.985, 6.225], [11.569, 13.102, 5.715], [5.013, 2.134, 11.885], [8.117, 2.819, 3.085], [7.822, 4.131, 10.897], [5.504, 5.053, 2.945], [12.29, 9.402, 12.306], [12.627, 4.317, 11.695], [0.721, 3.419, 13.971], [9.655, 11.078, 8.789], [13.728, 5.116, 7.442], [10.54, 6.78, 8.447], [14.931, 1.205, 6.731], [11.424, 13.402, 14.153], [2.284, 11.931, 2.414], [7.62, 4.003, 6.745], [2.052, 3.472, 9.331], [8.995, 6.971, 3.805], [4.58, 5.627, 13.007], [0.697, 7.007, 11.132], [8.002, 0.032, 6.574], [4.562, 9.145, 4.132], [9.967, 14.273, 2.68], [7.037, 12.009, 14.008], [14.179, 0.235, 10.809], [0.066, 11.534, 10.815], [14.142, 14.731, 3.266], [2.385, 5.734, 5.479], [10.875, 2.233, 8.871], [4.258, 2.703, 0.725], [7.845, 11.164, 4.701], [8.169, 8.321, 11.721], [11.758, 2.209, 5.027], [8.432, 5.201, 14.795], [4.019, 9.577, 12.568], [6.349, 11.741, 9.711], [0.225, 14.272, 14.578], [0.312, 12.352, 5.723], [11.485, 2.824, 0.647], [2.264, 6.916, 1.097], [0.23, 4.08, 2.934], [5.882, 14.197, 2.618], [0.239, 8.698, 7.73]]}}, "run_times": ["melt and quench on a learned NEP in LAMMPS, and an anneal on PET-MAD-S 1.6, 6 runs (100 atoms): 860 to 1,133 s each on 4 vCPUs (AMD EPYC).", "r²SCAN+rVV10 relaxation in VASP, 6 runs (100 atoms): 649 to 1,509 s each on 16 vCPUs (AMD EPYC).", "r²SCAN response to a field in VASP, 4 runs (100 atoms): 1,220 to 4,271 s each on 16 vCPUs (Intel Xeon).", "r²SCAN+rVV10 elastic constants in VASP, 6 runs (100 atoms): 759 to 1,024 s each on 16 vCPUs (AMD EPYC, Intel Xeon).", "HSE06 levels in VASP, 4 runs (100 atoms): 206 to 268 s each on 16 vCPUs (AMD EPYC, Intel Xeon).", "r²SCAN optical spectrum in VASP, 4 runs (100 atoms): 413 to 1,109 s each on 16 vCPUs (AMD EPYC, Intel Xeon).", "r²SCAN+rVV10 force constants in VASP, 3 runs (100 atoms): 617 to 746 s each on 16 vCPUs (AMD EPYC, Intel Xeon)."]}